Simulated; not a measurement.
{"formula": "SrZrSi2O7", "space_group": "C2", "property": "dielectric response", "method": {"name": "r²SCAN perturbation theory, at 0 K", "program": "dft", "known_error": "In our tests against measurements, in r²SCAN, electronic permittivities under 5, in transition metals' compounds, were typically 10% off (4 crystals), and static ones under 20 were 4% off (85, mostly measured at room temperature)."}, "notes": ["The indices and the reflectance, at normal incidence, hold well below the gap and above the vibrations, and the polarisability is by Clausius and Mossotti's relation. A single permittivity is a mean over directions, and the single index and the reflectance follow from the mean electronic permittivity. The principal indices are listed lowest first, and the birefringence is their spread.", "Tensors have x along a and y in the plane of a and b, and a Born tensor is that of the atom at its site's listed position, with a row for each direction of the field. An element's sites are numbered in the structure's order.", "The listed frequencies are harmonic, at Γ and transverse, with each degenerate set given once. Stability away from Γ wasn't calculated.", "The static permittivity is for a cell that keeps its shape, so it leaves out any part from a piezoelectric strain.", "The remaining notes are on the crystal's structure and ground state.", "The gap in r²SCAN is typically 20 to 30% too narrow, by our tests."], "caution": "The crystal's structure or ground state is in some doubt; see the notes after the results.", "values": {"static_permittivity": 11.5, "electronic_permittivity": 3.19, "ionic_permittivity": 8.35, "refractive_index": 1.79, "principal_refractive_indices": [1.758, 1.792, 1.806], "birefringence": 0.048, "reflectance_below_the_gap": 0.08, "electronic_polarisability_Å3_per_formula_unit": 14.3, "static_permittivity_tensor": [[13.2, 0, -2.8], [0, 9.13, 0], [-2.8, 0, 12.3]], "electronic_permittivity_tensor": [[3.25, 0, 0.05], [0, 3.21, 0], [0.05, 0, 3.1]], "born_charges_e": [{"site": "Sr", "mean": 2.5, "tensor": [[2.68, 0, 0.27], [0, 2.65, 0], [0.18, 0, 2.16]]}, {"site": "Zr", "mean": 5.13, "tensor": [[5.41, 0, 0.06], [0, 5.13, 0], [0.22, 0, 4.85]]}, {"site": "Si", "mean": 3.6, "tensor": [[3.6, -0.54, 0.01], [-0.37, 3.47, -0.41], [-0.06, -0.13, 3.73]]}, {"site": "O1", "mean": -1.99, "tensor": [[-3.03, 0, 0.42], [0, -1.43, 0], [0.51, 0, -1.5]]}, {"site": "O2", "mean": -2.11, "tensor": [[-1.7, -0.28, -0.7], [-0.29, -2.08, -0.39], [-0.75, -0.42, -2.54]]}, {"site": "O3", "mean": -2.15, "tensor": [[-1.73, 0.66, -0.36], [0.66, -2.76, 1.08], [-0.39, 0.98, -1.96]]}, {"site": "O4", "mean": -2.16, "tensor": [[-2.7, -0.46, 0.68], [-0.34, -1.8, 0.56], [0.74, 0.63, -1.99]]}], "infrared_active_frequencies_cm-1": [57, 145, 146, 170, 180, 207, 233, 250, 259, 273, 317, 343, 364, 371, 409, 431, 443, 474, 500, 532, 539, 567, 661, 853, 877, 891, 936, 937, 973, 979], "permittivity_that_each_adds": [2.31, 0.14, 0.12, 0.0, 0.19, 0.03, 0.36, 1.44, 0.31, 0.88, 0.67, 0.06, 0.02, 0.09, 0.02, 0.0, 0.4, 0.04, 0.01, 0.04, 0.04, 0.2, 0.03, 0.21, 0.32, 0.07, 0.3, 0.01, 0.04, 0.0], "other_optical_frequencies_cm-1": [], "highest_polar_longitudinal_frequency_cm-1": 1087}, "structure": {"cell": {"a": 7.035, "b": 8.757, "c": 4.685, "beta": 100.1}, "sites": [["Sr", "2a", 0, 0, 0], ["Zr", "2a", 0, 0.5996, 0], ["Si", "4c", 0.2095, 0.2761, 0.4257], ["O", "2b", 0, 0.2129, 0.5], ["O", "4c", 0.1364, 0.7808, 0.277], ["O", "4c", 0.1757, 0.4363, 0.2463], ["O", "4c", 0.223, 0.644, 0.7803]], "relaxed_in": "r²SCAN", "starting_structure": "a calculated one from the Alexandria database"}, "ground_state": {"method": "r²SCAN", "program": "dft", "energy_above_hull_meV_per_atom": 30, "magnetic_order": "none"}, "notes_on_the_results": {"notes": ["Of the 8.35 that the ions add to the mean permittivity, 2.31 comes from the vibration at 57 cm⁻¹ (kinetic energy 69% Sr, 15% Zr and 13% O), 1.44 from that at 250 cm⁻¹ (47% O and 40% Zr) and 0.88 from that at 273 cm⁻¹ (47% Zr and 45% O). The polar vibrations' mean frequency, weighted by what each adds and taken over inverse squares, is 102 cm⁻¹.", "The lowest optical vibration's kinetic energy is 69% Sr, 15% Zr and 13% O, and the highest one's 77% O and 23% Si.", "The remaining notes are on the crystal's structure and ground state.", "Another structure of this formula, a measured one (COD 2009819) in space group P2_1/c, lies 21 meV per atom below the crystal."]}, "run_times": {"this_property": ["r²SCAN DFPT Γ-point phonons, permittivity and Born charges with their ground state (11 atoms, 75 k-points, further k-points of its own for the field's response): 40 s on 16 vCPUs (Intel Xeon)."]}}